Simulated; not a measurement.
{"formula": "Tl2MoO4", "space_group": "C2", "property": "relaxed structure and formation energy", "method": {"name": "r²SCAN", "program": "our DFT code", "known_error": "On oxides and halides in our tests, it missed measured formation enthalpies by 0.07 eV per atom and volumes by 1% on average. Its competing phases and elements may have used any of our builds. Put on one zero, their energies agreed within 0.13 meV per atom in nine of ten, but about one magnetic run in fifty ended in another state."}, "notes": ["A learned potential took the relaxation's first steps, and DFT finished it. No distortion of lower symmetry was looked for, except any that an order of spins or orbitals brings, so the crystal may be unstable against one.", "The values with spin–orbit coupling rest on a further run, with no atom moved. All the others leave it out. In our tests on six compounds, our DFT code and VASP differed by 0.01 eV per atom on average in the coupling's effect on the formation energy.", "The hull is built from a list of measured and predicted phases of these elements, in the same method. Most of those were relaxed by a learned potential and then loosely by DFT, which in a few left the potential's cell as it was.", "In our tests the cohesive energies of 22 transition metals missed by 0.4 eV per atom on average, and a compound carries its elements' errors in proportion.", "Without spin–orbit coupling, which lowers free atoms of Tl, Pb, Bi and Po, the cohesive energy is too high.", "A label such as Tl1 counts that element's sites, in the structure's order.", "The formation energy is relative to hcp Tl, bcc Mo and O₂ molecules.", "In a wide-gap oxide of Ti, V, Nb, Ta, Mo or W, the gap in r²SCAN is typically 0 to 15% below the measured edge of absorption, by our tests.", "With spin–orbit coupling a gap in r²SCAN is usually too narrow, so it needn't be nearer the real one than the gap without."], "values": {"formation_energy_eV_per_atom": -1.676, "energy_above_hull_meV_per_atom": 0, "cohesive_energy_eV_per_atom": 4.7, "band_gap_eV": 3.51, "gap_is_direct": false, "least_direct_gap_eV": 3.63, "density_g_per_cm3": 6.91, "volume_Å3_per_atom": 19.51, "magnetic_order": "none", "formation_energy_with_spin_orbit_eV_per_atom": -1.624, "band_gap_with_spin_orbit_eV": 3.33, "least_direct_gap_with_spin_orbit_eV": 3.5, "dimensions_of_bonding": 3, "is_polar": true, "nearest_neighbours_Å": {"Mo–O": 1.77, "Tl–O": 2.53}, "neighbours": {"Tl1": "6 O (2 at 2.72, 2 at 2.74 and 2 at 3.05 Å)", "Tl2": "10 O (2 at 2.66 and 8 at 3.12 to 3.30 Å, the nearest two 79° apart)", "Tl3": "4 O at 2.53 to 2.85 Å [TlO₄, all to one side, with angles of 59 to 127°; 2 more O at 3.35 to 3.39 Å]", "Mo": "4 O (2 at 1.77 and 2 at 1.78 Å) [MoO₄ tetrahedron, angles 106 to 112°]", "O1 and O2": "1 Mo at 1.77 to 1.78 Å and 3 Tl at 2.66 to 3.16 Å", "O3": "1 Mo at 1.77 Å and 1 Tl at 2.53 Å (Mo–O–Tl 146°)", "O4": "1 Mo at 1.78 Å and 3 Tl (1 at 2.66, 1 at 2.74 and 1 at 3.12 Å)"}, "shortest_distances_of_other_pairs_Å": {"Tl–Mo": 3.52, "Tl–Tl": 3.77}, "lowest_mixture_of_other_formulas": [{"formula": "Tl2Mo2O7", "space_group": "P-1", "share_of_atoms": 0.786, "formation_energy_eV_per_atom": -1.844, "structure_is_by_analogy": true}, {"formula": "Tl2O", "space_group": "R-3m", "share_of_atoms": 0.214, "formation_energy_eV_per_atom": -0.664, "structure_is_from": "the Materials Project"}], "energy_above_that_mixture_meV_per_atom": -85}, "measured": ["Measured at an unlisted temperature: a = 10.565 Å, b = 6.418 Å, c = 8.039 Å and β = 91.05° (Friese et al., Acta Crystallographica B, 2001; COD 2103606). The relaxed volume is 0.3% larger. In the measured cell, the relaxed fractional coordinates put every atom within 0.18 Å of its measured place.", "Measured on Tl2MoO4 (P-3m1): volume 19.68 Å³/atom (350 K, diffraction)."], "structure": {"cell": {"a": 10.454, "b": 6.498, "c": 8.046, "beta": 91.41}, "sites": [["Tl", "2a", 0, 0, 0], ["Tl", "2b", 0, 0.0422, 0.5], ["Tl", "4c", 0.164, 0.4974, 0.8183], ["Mo", "4c", 0.1609, 0.5194, 0.3075], ["O", "4c", 0.0506, 0.7259, 0.3024], ["O", "4c", 0.0841, 0.3151, 0.1973], ["O", "4c", 0.1981, 0.4369, 0.5125], ["O", "4c", 0.1973, 0.0928, 0.7943]], "relaxed_in": "r²SCAN", "before_relaxation": {"source": "a calculated one from the Materials Project", "space_group": "C2", "cell": {"a": 10.461, "b": 6.481, "c": 8.022, "beta": 91.34}, "sites": [["Tl", "2a", 0, 0, 0], ["Tl", "2b", 0, 0.0511, 0.5], ["Tl", "4c", 0.1637, 0.4993, 0.8218], ["Mo", "4c", 0.16, 0.5255, 0.3082], ["O", "4c", 0.0526, 0.7361, 0.3003], ["O", "4c", 0.0819, 0.3222, 0.1977], ["O", "4c", 0.1941, 0.444, 0.5146], ["O", "4c", 0.1965, 0.0943, 0.792]]}}, "notes_on_the_results": {"notes": ["Through its 6 O, Tl1 shares faces with 2 Tl, edges with 2 Tl, and corners with 2 Tl (Tl–O–Tl 85°) and 6 Mo. Through its 10 O, Tl2 shares faces with 4 Tl, edges with 4 Mo, and corners with 8 Tl and 2 Mo. Through its 4 O, Tl3 shares a face with 1 Tl, edges with 1 Tl and 1 Mo, and corners with 3 Tl (Tl–O–Tl 85 to 116°) and 2 Mo. Through its 4 O, Mo shares edges with 3 Tl, and corners with 6 Tl.", "Another structure of this formula, one from the Materials Project in space group P-3m1, lies 9 meV per atom above the crystal.", "The relaxed crystal is itself among the listed phases, one from the Materials Project, and the Materials Project or the COD lists a sample in its space group.", "No moments survive from a start with parallel spins.", "The band gap is indirect, from Γ to a point near k = (0.56, 0.02, 0.44). The least direct gap lies at Γ. Here k is in the reciprocal axes of the conventional cell."]}, "run_times": {"relaxation_and_ground_state": ["Our DFT code, r²SCAN single point, 2 runs (14 atoms): 10 s (30 k-points) and 19 s (36 k-points, spin-polarised) on 4 vCPUs (AMD EPYC).", "Our DFT code, r²SCAN relaxation, 2 runs (14 atoms): 17 s (36 k-points, 8 steps) and 17 s (144 k-points, 2 steps) on 16 vCPUs (AMD EPYC).", "Our DFT code, r²SCAN single point with band energies (14 atoms, 36 k-points, bands at 78 k-points): 17 s on 16 vCPUs (AMD EPYC).", "Our DFT code, r²SCAN single point with band energies, 2 runs (14 atoms, 36 k-points, bands at 15 k-points): 14 to 17 s each on 4 vCPUs (AMD EPYC).", "Our DFT code, r²SCAN+SOC single point with band energies, 2 runs (14 atoms, 30 k-points): 20 s (bands at 12 k-points) and 29 s (with a search for the band edges over many further k-points) on 16 vCPUs (AMD EPYC).", "Together these used 31 vCPU-minutes."]}}